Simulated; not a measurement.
{"formula": "Ni5PtZn2", "space_group": "Cmmm", "property": "magnetic moments under pressure", "method": {"name": "r²SCAN, from cells of slightly less and more volume with the shape and atoms relaxed, at 0 K", "program": "dft", "known_error": "In our tests of r²SCAN on three strongly magnetic metals, the net moment's fall with pressure was within 12% of the measured one in two of them, but three times too small in YFe₂, and in 29 crystals whose d ln m/d ln V was 1 or more, another meta-GGA found no magnetic order in half, and typically differed by a factor of two in the rest."}, "notes": ["The values leave out spin–orbit coupling.", "The remaining notes are on the crystal's structure and ground state.", "r²SCAN can give a metal moments that are too large, or that the real one lacks, and can choose the wrong order."], "structure": {"cell": {"a": 7.201, "b": 7.318, "c": 3.565}, "sites": [["Ni", "2a", 0, 0, 0], ["Ni", "4e", 0.25, 0.25, 0], ["Ni", "4j", 0, 0.242, 0.5], ["Pt", "2b", 0.5, 0, 0], ["Zn", "4h", 0.2419, 0, 0.5]], "relaxed_in": "r²SCAN", "starting_structure": "a calculated one from the Alexandria database"}, "values": {"log_moment_slope_with_log_volume": 1.05, "hydrostatic_bulk_modulus_GPa": 196}, "ground_state": {"method": "r²SCAN", "program": "dft", "energy_above_hull_meV_per_atom": 55, "magnetic_order": "ferromagnetic"}, "notes_on_the_results": {"notes": ["With 2% less and more volume (steps of 0.02 in ln V), and the shape and atoms relaxed, in the same magnetic order, the pressure changes by +4.12 and −3.73 GPa, which is a bulk modulus of 196 GPa. Each 1% of volume changes a by 0.31%, b by 0.32% and c by 0.37%.", "The integral of the spin density's size, which is 0.44 μB per atom, changes by −2.12% when squeezed and by +2.10% when stretched, so d ln m/d ln V is 1.05. The net moment changes by −0.049 and +0.048 μB per formula unit."]}, "run_times": {"this_property": ["r²SCAN relaxation in a fixed cell, 6 runs (8 atoms, 900 k-points, spin-polarised): from 14 s (1 step) to 42 s (3 steps) on 16 vCPUs (Intel Xeon), summing to 2.5 min."]}}